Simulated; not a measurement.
{"formula": "NiFeO3", "space_group": "R3", "property": "band gap", "method": {"name": "HSE06, without phonons or spin–orbit coupling", "program": "dft", "known_error": "In our tests on 44 magnetic insulators of 3d metals, HSE06 missed the measured gap, mostly an edge of absorption, by 0.7 eV on average, and was usually too wide."}, "notes": ["The least direct gap is taken within one spin.", "HSE06's band edges were sought on its k-mesh, at points where the ground state's bands lie at or near their edges, and where its own levels pointed to a narrower gap. So a place that symmetry doesn't fix is usually taken from those bands, and is only rough.", "Coordinates of k are in the reciprocal axes of the conventional cell.", "The remaining notes are on the crystal's structure and ground state.", "r²SCAN+U can choose the wrong magnetic order, or give one to a crystal that really has none."], "caution": "The crystal's structure or ground state is in some doubt; see the notes after the results.", "structure": {"cell": {"a": 4.979, "c": 13.539}, "sites": [["Ni", "3a", 0, 0, 0], ["Ni", "3a", 0, 0, 0.2924], ["Fe", "3a", 0, 0, 0.5001], ["Fe", "3a", 0, 0, 0.7983], ["O", "9b", -0.002, 0.7036, 0.893], ["O", "9b", 0.0065, 0.367, 0.0662]], "relaxed_in": "r²SCAN+U (U = 2.4 eV on Ni and 2.5 eV on Fe)", "starting_structure": "a calculated one from the Materials Project"}, "values": {"band_gap_eV": 1.55, "gap_type": "indirect", "valence_top_at": "near k = (0.29, 0.2, 0.11)", "conduction_bottom_at": "near k = (0.14, 0.39, 0.9)", "least_direct_gap_eV": 1.67, "least_direct_gap_at": "near k = (0.27, 0.24, 0.3)", "sizes_of_the_largest_moments_within_atomic_spheres_μB": {"Fe": 3.92, "Ni": 1.67}}, "ground_state": {"method": "r²SCAN+U", "program": "dft", "energy_above_hull_meV_per_atom": 93, "band_gap_eV": 0.61, "magnetic_order": "ferrimagnetic", "kind_of_order_is_decided_in_this_method": false}, "notes_on_the_results": {"notes": ["Both edges belong to the majority spin.", "The remaining notes are on the crystal's structure and ground state.", "The magnetic order is undecided, since the runs disagree on how the lowest states rank."]}, "run_times": {"this_property": ["HSE06 single point with band energies (10 atoms, 81 k-points, bands at 7 k-points, spin-polarised): 39 s on 16 vCPUs (AMD EPYC)."]}}